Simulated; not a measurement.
{"formula": "Sm(OH)2F", "space_group": "P2_1/m", "property": "band gap", "method": {"name": "HSE06, without phonons or spin–orbit coupling", "program": "our DFT code"}, "notes": ["Real 4f levels can lie within the gap, and absorb light below it.", "The remaining notes are on the crystal's structure and ground state.", "Sm is calculated as trivalent, with its 4f electrons held in the core, so their moment and levels are left out. Its PAW file is pslibrary's, regenerated with an added f projector that was set by agreement with VASP.", "Sm's empty 4f level may really lie below the conduction band, and narrow the gap."], "values": {"band_gap_eV": 6.37, "gap_type": "direct", "valence_top_at": "Γ", "conduction_bottom_at": "Γ", "least_direct_gap_eV": 6.37}, "structure": {"cell": {"a": 6.177, "b": 3.668, "c": 6.302, "beta": 120.69}, "sites": [["Sm", "2e", 0.1604, 0.25, 0.3273], ["O", "2e", 0.1097, 0.25, 0.9199], ["O", "2e", 0.805, 0.25, 0.3924], ["H", "2e", 0.2488, 0.25, 0.892], ["H", "2e", 0.635, 0.25, 0.2551], ["F", "2e", 0.58, 0.25, 0.6786]], "relaxed_in": "r²SCAN", "starting_structure": "a calculated one from the Open Quantum Materials Database"}, "ground_state": {"method": "r²SCAN", "program": "our DFT code", "energy_above_hull_meV_per_atom": 0, "band_gap_eV": 5.19, "magnetic_order_without_4f_moments": "none"}, "notes_on_the_results": {"on_the_method": {"known_error": "In our tests on 19 crystals other than halides to which it gave over 6 eV, HSE06 missed the measured gap, mostly an edge of absorption, by 0.65 eV on average, and was usually too narrow."}}, "run_times": {"this_property": ["Our DFT code, HSE06 single point with band energies (12 atoms, 45 k-points, bands at 3 k-points): 33 s on 16 vCPUs (Intel Xeon)."]}}